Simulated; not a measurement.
{"material": "Pnma TiB(101) on I4/mcm Ta₂B(101)", "family": "joints between two conductors", "design": {"substrate": "Ta2B", "film": "TiB", "fit": 1}, "method": "One abrupt interface between two stoichiometric slabs in vacuum, at 0 K, with the film strained to the substrate. Indices are on the axes of each space group's standard setting. Each crystal was relaxed beforehand in r²SCAN+rVV10 in VASP. The learned potential PET-MAD ranked its faces and endings, and with D3 chose the arrangement, and but for magnetic metals and some other magnets set the film's thinning and inner displacements and each slab's far face, which DFT holds as they are. r²SCAN+rVV10 in our DFT code (PAW, 480 eV, dipole correction) relaxed up to 6 Å on each side of the interface, and the same atoms of each slab alone, for up to three pairs of endings. The values are those of the pair with the highest work of separation less the cost of its two cuts, which is the potential's less what the bare slabs gain in DFT.", "check_against_measurements": {"summary": "The works were compared with published values for 30 pairs. The 6 pairs of solid elements, whose values rest on estimated surface energies, were 0.27 J/m² off (root mean square), but the 24 of a metal on a carbide, nitride or boride, mostly measured as liquid drops and then raised by 28% (the median by which the solid metals' calculated surface energies exceed their liquids' measured surface tensions), were 1.3 J/m² too high on average, and their differences hardly beat predicting none (1.15 against 1.26 J/m²). The work functions of 41 faces, nearly all of elements, were 0.31 eV off, and 0.11 eV too low on average. Works between other compounds, and the distance, are unchecked. About a fifth of the library was added after this comparison: most of its magnets, ordered alloys and semimetals, every crystal of over 24 atoms, and those with Pr, Nd or a noble gas.", "properties": {"work of separation": {"bar": "missed, with an error in a change of 1.18 J/m², against a bar of 0.45 and 1.44 for predicting no change", "least_change_taken_as_resolved": "1.45 J/m²"}, "contact potential": {"bar": "missed, with an error in a change of 0.41 eV, against a bar of 0.30 and 0.82 for predicting no change", "least_change_taken_as_resolved": "0.45 eV"}}}, "warnings": ["Nothing tests how far the two crystals would react in time, or whether this interface could be grown. Other faces, endings or oxygen contents can give very different values."], "caution": "Some of these results are doubtful; see the notes after them.", "substrate": {"formula": "Ta2B", "space_group": "I4/mcm", "lattice_lengths_A": [5.768, 5.768, 4.861], "face": "(101)", "cells_in_the_ending": 1, "outer_planes_before_relaxing": "Ta, B at 0.3 Å, Ta at 0.6 Å, Ta at 1.9 Å", "on_the_relaxed_bare_face": "each element's outermost atom lies at a depth of 0.0 Å for Ta and 0.5 Å for B", "bare_work_function_eV": 3.65}, "film": {"formula": "TiB", "space_group": "Pnma", "lattice_lengths_A": [6.101, 3.047, 4.554], "face": "(101)", "cells_in_the_ending": 1, "outer_planes_before_relaxing": "Ti, TiB at 1.0 Å, B at 1.4 Å, B₂ at 2.0 Å", "on_the_relaxed_bare_face": "each element's outermost atom lies at a depth of 0.0 Å for Ti and 1.0 Å for B", "note": "The lattice lengths are the unstrained crystal's, and the bare levels the strained film's.", "bare_work_function_eV": 3.41}, "fit": "4 cells of TiB(101) on 4 of Ta₂B(101), with [12-1] along [13-1], in 87.0 Å² and 212 atoms; the film is strained by −2.1% and −4.2% in the plane and +1.3% along its normal", "values": {"work_of_separation_J_per_m2": 4.17, "shortest_distance_across_A": 2.19, "contact_potential_eV": -0.24}, "standard_errors": {}, "definitions": {"work_of_separation_J_per_m2": "The energy to part the interface into two relaxed slabs, with the film still strained.", "shortest_distance_across_A": "The shortest distance between an atom of the substrate and one of the film.", "contact_potential_eV": "The film's work function less the substrate's, on the bare faces that join."}, "search": ["the learned potential PET-MAD, with D3's dispersion, relaxed 48 placings of 3 pairs of endings, and has a work of separation of 4.80 J/m² for this one", "Ta₂B ends, before relaxing and in one cell of its face, in Ta, B at 0.3 Å, Ta at 0.6 Å, Ta at 1.9 Å", "TiB ends, before relaxing and in one cell of its face, in Ti, TiB at 1.0 Å, B at 1.4 Å, B₂ at 2.0 Å"], "other_endings": ["in the same DFT with TiB ending in Ti, Ti at 0.4 Å, TiB at 1.4 Å, B at 1.8 Å, which ranks 0.16 J/m² behind: contact potential +0.31 eV and work of separation 3.92 J/m², with a bare work function of 3.96 eV for TiB and Ti–B nearest across (its joined cell's furthest atom, of Ti, moved 1.03 Å)", "in the same DFT with TiB ending in TiB, B at 0.5 Å, B₂ at 1.1 Å, Ti at 1.5 Å, which ranks 0.17 J/m² behind: contact potential +0.20 eV and work of separation 3.91 J/m², with a bare work function of 3.85 eV for TiB and B–B nearest across (its joined cell's furthest atom, of Ta, moved 0.87 Å)"], "bonding": "shortest distance across 2.19 Å (Ti–B, the film's atom first); contacts within 1.17 times their covalent radii and 0.7 Å of both atoms' shortest: Ti–B 5.7 per nm² at 2.19–2.55 Å, B–Ta 12.6 per nm² at 2.37–2.97 Å, Ti–Ta 18.4 per nm² at 2.51–3.25 Å", "structure": {"cell_A": [[-2.26, 9.164, 0.0], [-9.496, 0.0, 0.0], [0.0, 0.0, 40.32]], "symbols": "Ta B Ta Ta B Ta Ta B Ta Ta B Ta Ta B Ta Ta B Ta Ta B Ta Ta B Ta Ta B Ta Ta B Ta Ta B Ta Ta B Ta Ta B Ta Ta B Ta Ta B Ta Ta B Ta Ta B Ta Ta B Ta Ta B Ta Ta B Ta Ta B Ta Ta B Ta Ta B Ta Ta B Ta Ta B Ta Ta B Ta Ta B Ta Ta B Ta Ti Ti B B B B Ti Ti Ti Ti B B B B Ti Ti Ti Ti B B B B Ti Ti Ti Ti B B B B Ti Ti Ti Ti B B B B Ti Ti Ti Ti B B B B Ti Ti Ti Ti B B B B Ti Ti Ti Ti B B B B Ti Ti Ti Ti B B B B Ti Ti Ti Ti B B B B Ti Ti Ti Ti B B B B Ti Ti Ti Ti B B B B Ti Ti Ti Ti B B B B Ti Ti Ti Ti B B B B Ti Ti Ti Ti B B B B Ti Ti Ti Ti B B B B Ti Ti", "substrate_atoms": 84, "positions_from_the_learned_potential_A": [[-6.12, 8.58, 6.7], [-6.3, 6.14, 7.15], [-3.8, 6.71, 7.2], [-4.98, 4.6, 8.45], [-7.29, 5.35, 8.65], [-6.21, 7.45, 9.12], [-3.87, 6.68, 10.3], [-2.76, 8.8, 10.75], [-6.31, 4.89, 10.93], [-6.27, 7.31, 12.18], [-3.9, 7.91, 12.49], [-3.94, 5.46, 12.8], [-6.35, 4.84, 14.07], [-5.04, 7.05, 14.2], [-2.74, 7.56, 14.64], [-4.06, 5.41, 15.84], [-6.48, 5.87, 16.26], [-5.16, 8.15, 16.39], [-2.95, 7.63, 17.67], [-7.36, 5.3, 17.7], [-5.21, 5.9, 18.28], [-2.62, 3.99, 6.7], [-2.8, 1.55, 7.15], [-9.79, 2.13, 7.2], [-1.48, 0.01, 8.45], [-3.79, 0.76, 8.65], [-2.7, 2.87, 9.12], [-9.86, 2.1, 10.3], [-8.75, 4.22, 10.75], [-2.81, 0.3, 10.93], [-2.77, 2.73, 12.18], [-9.89, 3.33, 12.49], [-0.43, 0.88, 12.8], [-2.83, 0.32, 14.03], [-1.55, 2.47, 14.26], [-8.7, 2.98, 14.73], [-0.57, 0.85, 15.86], [-3.01, 1.42, 16.4], [-1.68, 3.53, 16.58], [-8.82, 2.55, 17.93], [-4.02, 0.6, 17.67], [-1.6, 1.12, 18.54], [-10.87, 8.58, 6.7], [-1.55, 6.14, 7.15], [-8.55, 6.71, 7.2], [-9.73, 4.6, 8.45], [-2.54, 5.35, 8.65], [-10.95, 7.45, 9.12], [-8.61, 6.68, 10.3], [-7.51, 8.8, 10.75], [-1.57, 4.89, 10.93], [-11.02, 7.31, 12.18], [-8.65, 7.91, 12.49], [-8.68, 5.46, 12.8], [-1.58, 4.88, 14.1], [-9.8, 7.02, 14.19], [-7.47, 7.54, 14.62], [-8.88, 5.39, 16.0], [-1.78, 5.96, 16.46], [-9.95, 8.04, 16.33], [-7.55, 7.56, 17.45], [-2.86, 5.26, 17.83], [-10.23, 6.81, 18.91], [-7.37, 3.99, 6.7], [-7.54, 1.55, 7.15], [-5.05, 2.13, 7.2], [-6.23, 0.01, 8.45], [-8.53, 0.76, 8.65], [-7.45, 2.87, 9.12], [-5.11, 2.1, 10.3], [-4.0, 4.22, 10.75], [-7.56, 0.3, 10.93], [-7.52, 2.73, 12.18], [-5.14, 3.33, 12.49], [-5.18, 0.88, 12.8], [-7.58, 0.3, 14.03], [-6.32, 2.47, 14.27], [-3.98, 2.99, 14.69], [-5.34, 0.88, 15.84], [-7.7, 1.21, 16.44], [-6.44, 3.44, 16.69], [-4.11, 2.89, 18.11], [-8.73, 0.33, 17.81], [-6.36, 0.53, 18.67], [-8.74, 2.02, 33.62], [-1.7, 3.94, 32.81], [-8.91, 4.01, 32.56], [-3.51, 5.36, 32.31], [-1.98, 6.02, 31.96], [-9.63, 2.73, 31.63], [-7.36, 2.8, 31.33], [-9.79, 4.7, 30.48], [-3.03, 4.99, 30.06], [-9.08, 2.3, 29.17], [-3.18, 6.96, 28.9], [-1.38, 3.7, 28.68], [-9.32, 4.34, 28.18], [-3.9, 5.67, 27.96], [-1.63, 5.74, 27.68], [-7.67, 3.06, 26.8], [-0.94, 3.35, 26.38], [-3.35, 5.24, 25.49], [-10.58, 5.32, 25.21], [-8.78, 2.06, 25.0], [-3.59, 7.29, 24.5], [-1.8, 4.02, 24.28], [-9.02, 4.1, 24.01], [-1.92, 6.0, 23.11], [-8.35, 1.71, 22.63], [-1.22, 3.58, 21.91], [-8.48, 3.69, 21.57], [-2.98, 4.94, 21.36], [-1.45, 5.62, 20.84], [-9.27, 2.5, 20.43], [-3.29, 6.92, 20.31], [-8.87, 4.58, 19.36], [-6.94, 4.31, 33.62], [-9.38, 6.23, 32.81], [-7.1, 6.3, 32.56], [-11.19, 7.65, 32.31], [-9.67, 8.31, 31.96], [-7.83, 5.02, 31.63], [-5.55, 5.1, 31.33], [-7.98, 6.99, 30.48], [-10.72, 7.28, 30.06], [-7.27, 4.59, 29.17], [-8.61, 0.08, 28.9], [-9.07, 5.99, 28.68], [-7.51, 6.63, 28.18], [-2.09, 7.96, 27.96], [-9.32, 8.03, 27.68], [-5.86, 5.35, 26.8], [-8.62, 5.64, 26.38], [-11.04, 7.53, 25.49], [-8.77, 7.61, 25.21], [-6.97, 4.36, 25.0], [-9.03, 0.42, 24.47], [-9.48, 6.33, 24.27], [-7.2, 6.4, 24.04], [-9.63, 8.31, 23.08], [-6.49, 3.95, 22.79], [-8.94, 5.92, 21.88], [-6.63, 5.97, 21.75], [-10.74, 7.3, 21.26], [-9.21, 7.99, 20.73], [-7.32, 4.69, 20.91], [-8.77, 0.18, 20.15], [-7.51, 6.62, 19.76], [-3.32, 8.89, 33.62], [-3.5, 1.65, 32.81], [-1.22, 1.72, 32.56], [-5.32, 3.07, 32.31], [-3.79, 3.73, 31.96], [-1.95, 0.44, 31.63], [-9.17, 0.51, 31.33], [-2.1, 2.41, 30.48], [-4.84, 2.7, 30.06], [-1.39, 0.01, 29.17], [-4.99, 4.67, 28.9], [-3.19, 1.41, 28.68], [-1.64, 2.05, 28.18], [-5.71, 3.38, 27.96], [-3.44, 3.45, 27.68], [-9.48, 0.76, 26.8], [-2.75, 1.06, 26.38], [-5.16, 2.95, 25.49], [-2.89, 3.03, 25.21], [-3.35, 8.94, 25.0], [-5.4, 4.99, 24.53], [-3.61, 1.73, 24.28], [-1.35, 1.81, 23.99], [-3.75, 3.68, 23.14], [-2.88, 8.6, 22.66], [-3.04, 1.29, 21.71], [-0.8, 1.4, 21.33], [-4.85, 2.66, 21.35], [-3.37, 3.35, 20.92], [-1.52, 0.02, 20.61], [-5.08, 4.69, 20.53], [-1.92, 3.92, 19.41], [-5.13, 6.6, 33.62], [-7.57, 8.53, 32.81], [-5.29, 8.6, 32.56], [-7.13, 0.78, 32.31], [-5.6, 1.44, 31.96], [-6.02, 7.31, 31.63], [-3.74, 7.39, 31.33], [-3.91, 0.12, 30.48], [-6.65, 0.4, 30.06], [-5.46, 6.88, 29.17], [-6.8, 2.37, 28.9], [-7.26, 8.28, 28.68], [-5.7, 8.92, 28.18], [-7.52, 1.08, 27.96], [-5.25, 1.16, 27.68], [-4.05, 7.64, 26.8], [-6.81, 7.93, 26.38], [-6.97, 0.66, 25.49], [-4.7, 0.74, 25.21], [-5.16, 6.65, 25.0], [-7.23, 2.69, 24.5], [-7.68, 8.61, 24.27], [-5.4, 8.69, 23.99], [-5.57, 1.39, 23.08], [-4.65, 6.27, 22.76], [-7.12, 8.21, 21.84], [-4.82, 8.22, 21.56], [-6.7, 0.48, 21.2], [-5.14, 1.08, 20.74], [-5.53, 6.87, 20.73], [-6.88, 2.59, 20.22], [-5.74, 8.67, 19.46]], "relaxed_positions_A": [[-6.12, 8.58, 6.7], [-6.3, 6.14, 7.15], [-3.8, 6.71, 7.2], [-4.98, 4.6, 8.45], [-7.29, 5.35, 8.65], [-6.21, 7.45, 9.12], [-3.87, 6.68, 10.3], [-2.76, 8.8, 10.75], [-6.31, 4.89, 10.93], [-6.27, 7.31, 12.18], [-3.9, 7.91, 12.49], [-3.94, 5.46, 12.8], [-6.35, 4.81, 14.05], [-5.08, 6.99, 14.26], [-2.73, 7.56, 14.65], [-4.02, 5.39, 15.85], [-6.41, 5.93, 16.19], [-5.13, 8.14, 16.43], [-2.9, 7.54, 17.68], [-7.3, 5.34, 17.65], [-5.21, 5.9, 18.3], [-2.62, 3.99, 6.7], [-2.8, 1.55, 7.15], [-9.79, 2.13, 7.2], [-1.48, 0.01, 8.45], [-3.79, 0.76, 8.65], [-2.7, 2.87, 9.12], [-9.86, 2.1, 10.3], [-8.75, 4.22, 10.75], [-2.81, 0.3, 10.93], [-2.77, 2.73, 12.18], [-9.89, 3.33, 12.49], [-0.43, 0.88, 12.8], [-2.82, 0.29, 14.05], [-1.62, 2.41, 14.37], [-8.78, 3.03, 14.67], [-0.46, 0.83, 15.92], [-2.92, 1.41, 16.39], [-1.62, 3.54, 16.61], [-8.69, 2.36, 17.91], [-3.94, 0.6, 17.73], [-1.53, 1.13, 18.61], [-10.87, 8.58, 6.7], [-1.55, 6.14, 7.15], [-8.55, 6.71, 7.2], [-9.73, 4.6, 8.45], [-2.54, 5.35, 8.65], [-10.95, 7.45, 9.12], [-8.61, 6.68, 10.3], [-7.51, 8.8, 10.75], [-1.57, 4.89, 10.93], [-11.02, 7.31, 12.18], [-8.65, 7.91, 12.49], [-8.68, 5.46, 12.8], [-1.6, 4.85, 14.08], [-9.83, 6.99, 14.27], [-7.47, 7.56, 14.61], [-8.84, 5.42, 15.97], [-1.74, 5.96, 16.39], [-9.91, 8.16, 16.38], [-7.53, 7.56, 17.47], [-2.87, 5.18, 17.84], [-10.13, 6.82, 18.96], [-7.37, 3.99, 6.7], [-7.54, 1.55, 7.15], [-5.05, 2.13, 7.2], [-6.23, 0.01, 8.45], [-8.53, 0.76, 8.65], [-7.45, 2.87, 9.12], [-5.11, 2.1, 10.3], [-4.0, 4.22, 10.75], [-7.56, 0.3, 10.93], [-7.52, 2.73, 12.18], [-5.14, 3.33, 12.49], [-5.18, 0.88, 12.8], [-7.59, 0.25, 13.99], [-6.48, 2.36, 14.46], [-4.0, 2.97, 14.69], [-5.27, 0.87, 15.91], [-7.53, 1.5, 15.94], [-6.4, 3.51, 16.67], [-4.03, 2.91, 18.02], [-8.77, 0.12, 18.07], [-6.22, 0.37, 18.93], [-8.65, 2.0, 33.72], [-1.6, 3.92, 32.92], [-8.82, 3.99, 32.67], [-3.41, 5.34, 32.42], [-1.89, 6.0, 32.07], [-9.54, 2.71, 31.73], [-7.26, 2.78, 31.44], [-9.7, 4.68, 30.58], [-2.94, 4.96, 30.17], [-8.99, 2.28, 29.27], [-3.09, 6.93, 29.01], [-1.29, 3.68, 28.79], [-9.23, 4.31, 28.28], [-3.81, 5.64, 28.07], [-1.54, 5.72, 27.79], [-7.57, 3.03, 26.9], [-0.84, 3.32, 26.49], [-3.26, 5.22, 25.6], [-10.48, 5.29, 25.32], [-8.68, 2.04, 25.1], [-3.5, 7.26, 24.6], [-1.71, 4.01, 24.39], [-8.93, 4.08, 24.1], [-1.84, 5.98, 23.21], [-8.28, 1.7, 22.74], [-1.13, 3.55, 21.97], [-8.39, 3.65, 21.58], [-2.91, 4.95, 21.44], [-1.41, 5.64, 20.93], [-9.19, 2.46, 20.49], [-3.23, 6.96, 20.39], [-8.64, 4.47, 19.26], [-6.84, 4.29, 33.72], [-9.29, 6.21, 32.92], [-7.01, 6.28, 32.67], [-11.1, 7.63, 32.42], [-9.58, 8.29, 32.07], [-7.73, 5.0, 31.73], [-5.46, 5.07, 31.44], [-7.89, 6.97, 30.58], [-10.63, 7.26, 30.17], [-7.18, 4.57, 29.27], [-8.52, 0.06, 29.01], [-8.98, 5.97, 28.79], [-7.42, 6.6, 28.28], [-2.0, 7.93, 28.07], [-9.22, 8.01, 27.79], [-5.77, 5.32, 26.9], [-8.53, 5.62, 26.49], [-10.95, 7.51, 25.6], [-8.67, 7.59, 25.32], [-6.87, 4.33, 25.1], [-8.93, 0.39, 24.58], [-9.39, 6.3, 24.37], [-7.11, 6.37, 24.12], [-9.55, 8.29, 23.18], [-6.4, 3.94, 22.86], [-8.86, 5.9, 21.92], [-6.55, 5.95, 21.81], [-10.66, 7.29, 21.36], [-9.13, 7.98, 20.83], [-7.24, 4.67, 20.94], [-8.7, 0.16, 20.3], [-7.44, 6.64, 19.83], [-3.22, 8.87, 33.72], [-3.41, 1.63, 32.92], [-1.13, 1.7, 32.67], [-5.22, 3.05, 32.42], [-3.7, 3.7, 32.07], [-1.85, 0.41, 31.73], [-9.07, 0.49, 31.44], [-2.01, 2.39, 30.58], [-4.75, 2.67, 30.17], [-1.3, -0.01, 29.27], [-4.9, 4.64, 29.01], [-3.1, 1.39, 28.79], [-1.54, 2.02, 28.28], [-5.62, 3.35, 28.07], [-3.35, 3.43, 27.79], [-9.38, 0.74, 26.9], [-2.65, 1.03, 26.49], [-5.07, 2.93, 25.6], [-2.8, 3.0, 25.32], [-3.26, 8.92, 25.1], [-5.31, 4.96, 24.62], [-3.52, 1.71, 24.38], [-1.25, 1.79, 24.08], [-3.66, 3.67, 23.23], [-2.81, 8.58, 22.77], [-2.96, 1.28, 21.85], [-0.71, 1.39, 21.45], [-4.77, 2.67, 21.48], [-3.28, 3.34, 20.98], [-1.46, 0.04, 20.72], [-4.99, 4.66, 20.58], [-1.84, 4.0, 19.46], [-5.03, 6.58, 33.72], [-7.48, 8.5, 32.92], [-5.2, 8.57, 32.67], [-7.03, 0.75, 32.42], [-5.51, 1.41, 32.07], [-5.92, 7.29, 31.73], [-3.65, 7.36, 31.44], [-3.82, 0.1, 30.58], [-6.56, 0.38, 30.17], [-5.37, 6.86, 29.27], [-6.71, 2.35, 29.01], [-7.17, 8.26, 28.79], [-5.61, 8.9, 28.28], [-7.43, 1.06, 28.07], [-5.16, 1.14, 27.79], [-3.96, 7.61, 26.9], [-6.72, 7.91, 26.49], [-6.88, 0.64, 25.6], [-4.61, 0.71, 25.32], [-5.06, 6.62, 25.1], [-7.13, 2.66, 24.59], [-7.59, 8.59, 24.37], [-5.31, 8.67, 24.08], [-5.48, 1.38, 23.19], [-4.56, 6.25, 22.85], [-7.06, 8.21, 21.92], [-4.75, 8.2, 21.65], [-6.64, 0.47, 21.37], [-5.06, 1.07, 20.89], [-5.45, 6.85, 20.79], [-6.8, 2.55, 20.31], [-5.67, 8.67, 19.54]], "largest_force_eV_per_A": 0.057}, "notes_on_the_results": {"warnings": ["The joined cell has rearranged, moving an atom of Ta in Ta₂B by 1.3 Å and an atom of Ti in TiB by 2.0 Å, and another search could end elsewhere."]}, "run_times": ["structure search with the learned potential PET-MAD and D3 (212 atoms): 466 s on 16 vCPUs (AMD EPYC).", "r²SCAN+rVV10 relaxation of a slab in our DFT code, 7 runs (84 to 212 atoms): 128 to 1,895 s each on 16 vCPUs (Intel Xeon).", "r²SCAN+rVV10 single point of a slab in our DFT code, 3 runs (212 atoms): 271 to 351 s each on 60 vCPUs (AMD EPYC, Intel Xeon).", "r²SCAN+rVV10 single point of a slab in our DFT code, 4 runs (84 to 128 atoms): 95 to 200 s each on 16 vCPUs (Intel Xeon)."]}